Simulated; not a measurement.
{"what": "the Si 2p and O 1s XPS lines at a defect", "defect": "a dangling bond on Si, backed by three Si (a centre of the Pb family)", "place": "0.9 Å into the Si from interface 1, squeezed Si(001) under SiO₂", "stack": "SiO₂ on squeezed Si(001)", "series": ["XPS lines: the dangling bond left at site 106 in a stack of SiO₂ on Si(001) (model 3), and in stacks of the same bonding, by the stack's biaxial strain", "XPS lines: the dangling bonds of one stack, in a stack of SiO₂ on squeezed Si(001)"], "model": "The clean cell has 208 atoms and is 10.7 × 10.7 Å in the plane. It repeats 18 Å of Si and 12 Å of amorphous SiO₂, with no vacuum. In the plane the Si is squeezed by 1.5% from r²SCAN's lattice constant (a = 5.444 Å), and the oxide with it. The film is one small, fully bonded network of about 2.2 g/cm³, which stands in for the glass. The channel's atoms with one, two and three bonds to O number 2, 5 and 2 at interface 1, and 2, 5 and 0 at interface 2. The cell has the bonds of a model of SiO₂ on Si(001). That is one of 48 networks that were annealed by switching bonds under a model of springs, with six H atoms on chosen sorts of site. The learned potential PET-MAD relaxed the lowest, and r²SCAN chose among eight for a low energy, a clean gap, a small field in the channel and a usual density. The cell was aged until 47 anneals and pushes with PET-MAD proposed nothing that r²SCAN put 0.01 eV lower. r²SCAN then relaxed its atoms and its period. A real interface has many local structures, and this is only one. The disorder of so small a cell leaves a built-in field of about 0.5 V/nm in the film, in HSE06, which shifts its levels with depth.", "method": "XPS binding energies by ΔSCF in VASP 6.6.1, with plane waves to 420 eV and PAW potentials, in the screened hybrid HSE06, the meta-GGA r²SCAN and the GGA PBEsol, each self-consistent. A binding energy is the total energy with one core electron taken from one atom, less the ground state's, with the atoms held. The valence electrons relax about the hole. The hole is spherical and has no spin, and the other core electrons are frozen, so there are no multiplets, spin–orbit splittings, satellites or widths. The structures were relaxed beforehand in our DFT code's HSE06. The runs have the one k-point (¼, ¼, ¼). The electron leaves the cell, and the hole's periodic images are removed by this study's own solution of Komsa and Pasquarello's model, with the layers' calculated optical permittivities. That leaves a lone hole at its nearest interface, with the thick layer on each side going on for ever, and with any layer of under 8.5 Å between them as it is. No layer has free carriers. The defect has the lowest form that a search found near its site, from starts that were built by rule or proposed by learned potentials. It's named as it was built, and its bonds show what it became. Only a few of the added and near atoms have a hole. Most near ones were picked for a bond to an added atom or for the largest change of their potential in our DFT code, so they aren't typical. Each charge has the spin that a search for lower electronic states found in our DFT code, and keeps it with the hole. Of the charges that stayed at the defect, those given are up to three that HSE06 has lowest as the Fermi level crosses the gap of Si, with the one at its top, and the neutral one of a bare O vacancy. None under −4 was tried, and those over +4 only for some impurities and added protons. The defect's own images are removed by that model too, with static permittivities, and its cell is lined up with the clean stack at the far atoms. The PAW files are H, O and Si_GW. VASP's warning from BRMIX comes once, as a charged cell's run starts from neutral atoms' densities, and is harmless there. Where mixing didn't settle, a run went on by direct minimisation, and any error from FEXCP is that first try's.", "known_errors": "Against measurements, this study's HSE06 values (r²SCAN's at metals) were off on average by 0.32 eV (28.4%) in 55 shifts of atoms at interfaces or defects (with the right sign in 50 of the 51 of 0.3 eV or more), 0.33 eV (12.1%) in 16 shifts between layers (with the right sign in 16 of the 16 of 0.3 eV or more) and 0.42 eV (42% of a typical shift of 1 eV) in 38 lines counted from another element's or from a metal's Fermi level. Our marks are 25% with nine right signs in ten for each of the first two groups, and 0.5 eV for the third. By those, the first misses. Without GeO₂'s values, whose miss led us to change Ge's PAW file, the first group was 0.29 eV (26.6%) off, and the first misses. 49 more measured values have no calculated one. A measured peak's assignment to a bonding is itself often inferred, and some were measured on another shell, as Ga's and Ge's 3d. Of the shifts in the first two groups, Si's 36 were 0.20 eV (10.8%) off; O's 12 were 0.50 eV (32.1%) off. As a test of the frozen core, HSE06's shifts between gas molecules were set against all-electron ΔSCF in PySCF: Si 2p was, on average over 5 shifts, 0.26 eV (12%) too large; O 1s was, on average over 15 shifts, 0.02 eV (1%) off. In r²SCAN, a cell of twice the area moved six shifts in three clean stacks by up to 0.04 eV (4% of a shift of 1 eV), and a 4 × 4 mesh of k-points by up to 0.01. A shift between two layers includes this model's interface dipole. Its error can only be judged from the band offsets, which have the functional's own error too. Over this study's defects the size checks average 0.02, 0.03 and 0.07 eV at charges 0, ±1 and ±2 (about 9, 3 and 6% of the initial-state changes), though far-reaching forms have none. At ±3 and ±4, where few have one, the correction for the defect's images averages 0.4 eV (25%). No higher charge has one, so those are the least sure. ", "notes": ["An unpaired electron splits the lines of the atoms that it lies on, and the values are of the mean.", "No value is given where it wasn't run, as r²SCAN's hole had drawn electrons into an empty level. That is so in HSE06 for Si100 in charge 0.", "No value is given where the hole pulls an empty level under the filled ones, and draws electrons into it, which sudden photoemission need not do. That is so in r²SCAN and PBEsol for Si100 in charge 0.", "No value is given where the far atoms' levels don't move as a lone hole would move them, so that its images can't be removed. That is so in PBEsol for O174 in charge 0."], "conventions": "A shift is positive where the binding energy is higher, and counts from a layer's mean line in the clean stack: Si 2p from that of the Si and O 1s from that of the amorphous SiO₂. A mean line is that of the layer's regular inner atoms, with their mean initial state and the mean screening of up to three of them. A shift's initial-state part is that of the core's Kohn–Sham level in the ground state, and its final-state part is the rest, which comes from how the hole is screened. Each binding energy is calculated as a difference from the same line in a gas, and put on an absolute scale by the measured Si 2p at 107.3 eV in SiH₄ (as given in Ozaki, arXiv:1607.05544, 2016) and O 1s at 539.9 eV in H₂O (as given in Huang, J. Chem. Theory Comput., 20, 7990, 2024). A shift uses no measured value. The valence edge of Si is its bulk's, at the layer's middle in the clean stack, in each functional's own bands, and a crystal's includes spin–orbit coupling. Its distance from this cell's last filled level is our DFT code's, with r²SCAN's for PBEsol. A measurement from the Fermi level is higher by that level's height over the edge. An IAO charge is an atom's charge in our DFT code's intrinsic atomic orbitals, in HSE06, without the hole. Atoms keep their numbers in the clean stack. A depth counts from the plane that divides two layers, which an interface's own atoms can lie on either side of. Both interfaces are squeezed Si(001) under SiO₂. Added atoms follow the last. A change is an atom's binding energy with the defect, less its own in the clean stack. Places in Å count from the defect's centre, with z across the layers. A size check is what a cell of twice the area, relaxed again, would add to a line's initial-state part, going by the potential at that atom in our DFT code's HSE06. The values don't include it.", "mean_lines_of_the_clean_stack": [{"line": "Si 2p", "layer": "Si", "inner_atoms": 72, "of_which_a_hole_counts_in_the_mean": 1, "shift_eV": "the zero", "Si 2p binding energy from the valence edge of Si, eV": {"HSE06": 99.18, "r²SCAN": 99.31, "PBEsol": 99.63}, "standard_deviation_of_their_initial_state_shifts_in_PBEsol_eV": 0.08, "slope_of_the_layer's_initial_state_shifts_along_z_in_PBEsol_eV_per_nm": -0.03, "part of the line that is screening by the other layers, in the continuum model, eV": 0.02}, {"line": "Si 2p", "layer": "amorphous SiO₂", "inner_atoms": 17, "of_which_a_hole_counts_in_the_mean": 3, "shift_eV": {"HSE06": 4.2, "r²SCAN": 4.31, "PBEsol": 3.92}, "Si 2p binding energy from the valence edge of Si, eV": {"HSE06": 103.37, "r²SCAN": 103.62, "PBEsol": 103.55}, "standard_deviation_of_their_initial_state_shifts_in_PBEsol_eV": 0.21, "slope_of_the_layer's_initial_state_shifts_along_z_in_PBEsol_eV_per_nm": 0.63, "part of the line that is screening by the other layers, in the continuum model, eV": -0.21}, {"line": "O 1s", "layer": "amorphous SiO₂", "inner_atoms": 28, "of_which_a_hole_counts_in_the_mean": 3, "shift_eV": "the zero", "O 1s binding energy from the valence edge of Si, eV": {"HSE06": 532.43, "r²SCAN": 532.74, "PBEsol": 532.91}, "standard_deviation_of_their_initial_state_shifts_in_PBEsol_eV": 0.15, "slope_of_the_layer's_initial_state_shifts_along_z_in_PBEsol_eV_per_nm": 0.63, "part of the line that is screening by the other layers, in the continuum model, eV": -0.21}], "the_same_atoms_in_the_clean_stack": [{"atom": "Si100", "place": "0.9 Å into the Si from interface 1", "bonds_angstrom": {"H106": 1.486, "Si105": 2.306, "Si92": 2.314, "Si93": 2.348}, "iao_charge": 0.04, "Si 2p shift, eV": {"HSE06": 0.04, "r²SCAN": 0.06, "PBEsol": 0.0}, "parts_of_PBEsol's_shift_eV": {"initial_state": -0.3, "final_state": 0.3}}, {"atom": "O174", "place": "1.5 Å into the amorphous SiO₂ from interface 1", "bonds_angstrom": {"Si135": 1.624, "Si105": 1.654}, "bond_angles_degrees": [132], "iao_charge": -0.91, "O 1s shift, eV": {"HSE06": -0.83, "r²SCAN": -0.84, "PBEsol": -0.86}, "parts_of_PBEsol's_shift_eV": {"initial_state": 0.03, "final_state": -0.89}}], "with_the_defect": [{"charge": "0", "net_spin_moment_mu_B": 1, "hirshfeld_spins_in_dft's_HSE06": {"Si100": 0.56}, "Fermi levels at which our DFT code's HSE06 has it lowest of the charges that stayed at the defect, in eV over the valence edge of Si where that layer comes nearest, in a gap of 0.95 eV": [0.0, 0.72], "place": "0.9 Å into the Si from interface 1", "atoms_with_a_hole": [{"atom": "Si100", "which": "0.0 Å from the defect's centre", "place": "0.9 Å into the Si from interface 1", "bonds_angstrom": {"Si92": 2.3, "Si105": 2.301, "Si93": 2.33}, "bond_angles_degrees": [102, 111, 114], "iao_charge": -0.07, "size_check_eV": 0.02}, {"atom": "O174", "which": "3.1 Å from the defect's centre", "place": "1.5 Å into the amorphous SiO₂ from interface 1", "bonds_angstrom": {"Si135": 1.625, "Si105": 1.65}, "bond_angles_degrees": [131], "iao_charge": -0.91, "O 1s shift, eV": {"HSE06": -0.84, "r²SCAN": -0.88}, "change_eV": {"HSE06": -0.01, "r²SCAN": -0.04}, "size_check_eV": 0.01}], "near_atoms_angstrom": {"Si100": [0.0, 0.0, 0.0], "Si92": [-1.14, -1.43, -1.39], "Si105": [1.31, -1.06, 1.57], "Si93": [1.56, 1.24, -1.21], "O174": [1.94, 0.2, 2.43], "O200": [0.7, -2.08, 2.71], "O107": [-2.84, 2.05, -0.72], "Si82": [0.21, 2.61, -2.53], "Si99": [-2.16, -3.01, -0.01], "Si83": [-2.51, -0.2, -2.79], "Si103": [2.86, -2.46, 0.42], "Si84": [0.31, -2.71, -2.7], "Si87": [2.86, -0.11, -2.64], "O190": [-2.83, -2.37, 1.31], "Si101": [3.21, 2.37, 0.05], "O208": [-0.95, -3.96, 0.53], "O108": [-1.6, 3.8, 0.38]}, "PBEsol's initial-state changes of the near atoms' lines, with no hole, eV": {"Si100 2p": 0.09, "Si92 2p": -0.01, "Si105 2p": 0.05, "Si93 2p": -0.02, "O174 1s": -0.01, "O200 1s": 0.01, "O107 1s": 0.02, "Si82 2p": -0.01, "Si99 2p": -0.02, "Si83 2p": -0.01, "Si103 2p": 0.06, "Si84 2p": 0.0, "Si87 2p": -0.01, "O190 1s": -0.02, "Si101 2p": -0.02, "O208 1s": -0.02, "O108 1s": 0.0}}, {"charge": "−1", "net_spin_moment_mu_B": 0, "Fermi levels at which our DFT code's HSE06 has it lowest of the charges that stayed at the defect, in eV over the valence edge of Si where that layer comes nearest, in a gap of 0.95 eV": [0.72, 0.95], "place": "0.7 Å into the Si from interface 1", "atoms_with_a_hole": [{"atom": "Si100", "which": "0.0 Å from the defect's centre", "place": "0.7 Å into the Si from interface 1", "bonds_angstrom": {"Si105": 2.312, "Si92": 2.336, "Si93": 2.37}, "bond_angles_degrees": [92, 98, 101], "iao_charge": -0.31, "Si 2p shift, eV": {"HSE06": -1.49, "r²SCAN": -1.44, "PBEsol": -1.28}, "parts_of_PBEsol's_shift_eV": {"initial_state": -1.34, "final_state": 0.06}, "change_eV": {"HSE06": -1.52, "r²SCAN": -1.5, "PBEsol": -1.28}, "parts_of_PBEsol's_change_eV": {"initial_state": -1.04, "final_state": -0.24}, "size_check_eV": -0.02}, {"atom": "O174", "which": "3.1 Å from the defect's centre", "place": "1.5 Å into the amorphous SiO₂ from interface 1", "bonds_angstrom": {"Si135": 1.614, "Si105": 1.675}, "bond_angles_degrees": [131], "iao_charge": -0.91, "O 1s shift, eV": {"HSE06": -1.53, "r²SCAN": -1.51, "PBEsol": -1.44}, "parts_of_PBEsol's_shift_eV": {"initial_state": -0.51, "final_state": -0.93}, "change_eV": {"HSE06": -0.69, "r²SCAN": -0.67, "PBEsol": -0.59}, "parts_of_PBEsol's_change_eV": {"initial_state": -0.54, "final_state": -0.05}, "size_check_eV": -0.03}], "near_atoms_angstrom": {"Si100": [0.0, 0.0, 0.0], "Si105": [1.49, -1.26, 1.24], "Si92": [-0.78, -1.59, -1.52], "Si93": [1.74, 0.9, -1.34], "O174": [2.22, -0.07, 2.17], "O107": [-2.65, 1.91, -1.03], "O200": [0.94, -2.31, 2.42], "Si82": [0.49, 2.32, -2.71], "Si83": [-2.22, -0.47, -2.97], "Si99": [-1.86, -3.23, -0.26], "O108": [-1.37, 3.58, 0.16], "O190": [-2.58, -2.64, 1.08], "Si101": [3.44, 2.09, -0.19], "Si103": [3.09, -2.68, 0.19], "Si135": [1.84, 0.51, 3.63], "Si89": [-3.66, 0.84, -1.74], "Si90": [-0.67, 3.88, -1.35]}, "PBEsol's initial-state changes of the near atoms' lines, with no hole, eV": {"Si100 2p": -1.04, "Si105 2p": -0.6, "Si92 2p": -0.48, "Si93 2p": -0.46, "O174 1s": -0.54, "O107 1s": -0.33, "O200 1s": -0.54, "Si82 2p": -0.36, "Si83 2p": -0.36, "Si99 2p": -0.37, "O108 1s": -0.34, "O190 1s": -0.37, "Si101 2p": -0.35, "Si103 2p": -0.37, "Si135 2p": -0.41, "Si89 2p": -0.28, "Si90 2p": -0.29}}], "agreement_of_the_functionals_on_the_changes": {"margin": 0.1, "all methods": {"on_each_atom's_sign": {"agree": 2, "disagree": 0, "too_close_to_tell": 1}, "on_each_pair's_order": {"agree": 3, "disagree": 0}}, "r²SCAN against HSE06": {"on_each_atom's_sign": {"agree": 2, "disagree": 0, "too_close_to_tell": 1}, "on_each_pair's_order": {"agree": 3, "disagree": 0}, "mean_difference": 0.00333, "mean_absolute_difference_as_percent_of_the_mean_size": 3.2, "mean_absolute_difference_in_changes_between_atoms_as_percent_of_their_mean_size": 3.3}, "PBEsol against HSE06": {"on_each_atom's_sign": {"agree": 2, "disagree": 0}, "on_each_pair's_order": {"agree": 1, "disagree": 0}, "mean_difference": 0.17, "mean_absolute_difference_as_percent_of_the_mean_size": 15.4, "mean_absolute_difference_in_changes_between_atoms_as_percent_of_their_mean_size": 16.9}}, "median minutes for one hole on 32 CPUs, with each functional starting from the last one's orbitals": {"PBEsol": 2.4, "r²SCAN": 3.0, "HSE06": 11.4}, "run_times": ["single points of the ground state in VASP, in PBEsol, then r²SCAN, then HSE06, 3 runs (207 to 208 atoms): 1,070 to 3,300 s each on 32 vCPUs (AMD EPYC).", "single points with a core hole in VASP, in PBEsol, then r²SCAN, then HSE06, 12 runs (207 to 208 atoms): 700 to 2,218 s each on 32 vCPUs (AMD EPYC, Intel Xeon).", "single points with a core hole in VASP, in PBEsol, then r²SCAN (207 atoms): 849 s on 32 vCPUs (AMD EPYC)."]}